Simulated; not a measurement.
{"formula": "NaCa2PuF8", "space_group": "I4/mmm", "property": "effective masses", "method": {"name": "r²SCAN without spin–orbit coupling or phonons, as the bare bands' conductivity masses, averaged over each edge's carriers at 300 K", "program": "The DFT code and BoltzTraP2 26.3.1"}, "notes": ["A carrier's mass is the harmonic mean over directions.", "The distance to the next band is the least at one k-point, among the states within 0.1 eV of the edge.", "The masses are averaged over magnetic domains.", "A density-of-states mass is that of one band with both spins which would hold as many carriers.", "The moments are held in their order, which a real crystal may have lost at 300 K. Another order, even of nearly the same energy, can halve or double a heavy mass.", "Values are capped at 50 mₑ. A heavier mass is only rough, and the interpolation's noise can make it far too light.", "In reality an actinide's 5f bands are much changed by spin–orbit coupling and by correlation, which are left out, so the figures for any edge that is made of them are only a rough guide.", "Coordinates of k are in the reciprocal axes of the conventional cell.", "The remaining notes are on the crystal's structure and ground state.", "A partly filled 5f shell has several states in r²SCAN, and a calculation can end in one that is up to 0.1 eV per atom above the lowest, with another gap and another ranking of the magnetic orders.", "r²SCAN puts the filled 5f levels of plutonium too high and the empty ones too low, so the real gap may be much wider than r²SCAN's, as it was by 1.5 to 2 eV in our tests of three dioxides.", "The ground state's two gaps alone don't show whether spin–orbit coupling has inverted the bands.", "With spin–orbit coupling a gap in r²SCAN is usually too narrow, unless the bands are inverted, so it needn't be nearer the real one than the gap without.", "r²SCAN can choose the wrong magnetic order, or give one to a crystal that really has none."], "caution": "Some of these results are doubtful; see the notes after them.", "values": {"electron_mass_mₑ": "over 50", "electron_masses_by_direction_mₑ": {"in the ab plane": "over 50", "along c": "over 50"}, "electron_density_of_states_mass_mₑ": 20, "effective_density_of_conduction_states_at_300_K_per_cm3": 2.2e+21, "conduction_bottom_at": "zone-boundary point k = (0.5, 0.5, 0)", "distance_to_the_next_conduction_band_of_its_spin_eV": 0.4, "distance_to_the_conduction_bottom_of_the_other_spin_eV": 1.53, "hole_mass_mₑ": "over 50", "hole_masses_by_direction_mₑ": {"in the ab plane": "over 50", "along c": "over 50"}, "hole_density_of_states_mass_mₑ": 21, "effective_density_of_valence_states_at_300_K_per_cm3": 2.4e+21, "valence_top_at": "zone-boundary point k = (0, 0, 1)", "distance_to_the_next_valence_band_of_its_spin_eV": 0.26, "distance_to_the_valence_top_of_the_other_spin_eV": "over 3"}, "structure": {"cell": {"a": 5.491, "c": 11.049}, "sites": [["Na", "2a", 0, 0, 0], ["Ca", "4d", 0, 0.5, 0.25], ["Pu", "2b", 0, 0, 0.5], ["F", "16m", 0.2461, 0.2461, 0.3721]], "relaxed_in": "r²SCAN", "starting_structure": "a calculated one, made by putting other elements into a structure from the Materials Project or the Crystallography Open Database and relaxing it with the learned potential PET-OMat"}, "ground_state": {"method": "r²SCAN", "program": "dft", "energy_above_hull_meV_per_atom": 5, "magnetic_order": "ferromagnetic", "kind_of_order_is_decided_in_this_method": false}, "notes_on_the_results": {"notes": ["Spin–orbit coupling, which is left out, takes much of r²SCAN's gap, so the real masses may be far from these, and even several times lighter.", "Electrons, whose edge lies at the zone-boundary point k = (0.5, 0.5, 0): 54 mₑ in the ab plane and 28000 along c, with a harmonic mean of 81. Their density-of-states mass, that of one band with both spins which would hold as many carriers as all their valleys do, is 19.9 mₑ. At the edge's own wavevector, the next band of its spin lies 0.40 eV higher. Among the states within 0.1 eV of the edge, that vertical distance is no smaller. The other spin's edge lies about 1.53 eV higher.", "Holes, whose edge lies at the zone-boundary point k = (0, 0, 1): 98 mₑ in the ab plane and 16000 along c, with a harmonic mean of 150. Their density-of-states mass, that of one band with both spins which would hold as many carriers as all their valleys do, is 21.1 mₑ. At the edge's own wavevector, the next band of its spin lies 0.33 eV lower. Among the states within 0.1 eV of the edge, that vertical distance falls to about 0.26 eV. The other spin's edge lies about 4.90 eV lower.", "The gap of these bands, 0.97 eV, is well under HSE06's, 3.63, so their edges may be other states than the real ones, or have other shapes.", "The remaining notes are on the crystal's structure and ground state.", "The ground state's moments on plutonium are the spins alone, without the orbital moments that spin–orbit coupling brings. The real moments on plutonium, and their order, may be quite different, or they may vanish.", "The magnetic order is undecided, since the lowest states are too close to rank with confidence.", "A distortion to a lower symmetry strains the crystal by up to 0.5% and shifts atoms by up to 0.03 Å, which is averaged out in the structure that is given."], "on_the_method": {"known_error": "We have no test on magnets or on bands as narrow as its electrons' and holes', whose masses depend strongly on the functional, and whose real carriers often hop as small polarons."}}, "run_times": {"this_property": ["r²SCAN single point with band energies, 4 runs (12 atoms, 245 k-points, spin-polarised): from 11 s (bands at 40 k-points) to 90 s (bands at 320 k-points) on 16 vCPUs, summing to 3.3 min.", "BoltzTraP2, band interpolation and Boltzmann transport (12 atoms, 5 bands, 71 irreducible k-points): 5 s on 4 vCPUs (AMD EPYC).", "Together these used 53 vCPU-minutes."]}}